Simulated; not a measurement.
{"formula": "IrAl6Ge2", "space_group": "P-62m", "property": "orbital make-up of the electronic states", "method": {"name": "r²SCAN, with Löwdin's projections of the states", "program": "our DFT code", "known_error": "In our tests on 61 crystals, our DFT code and VASP agreed within 0.05 eV on a centre and 1 point on a share nine times in ten, but another choice of orbitals often changes a share by 10 to 60% of itself, and typically moves a centre by 0.1 eV, or by 0.3 for an early metal's d and 0.7 for a metal's p."}, "notes": ["Our DFT code projects the states on free atoms' orbitals, made orthogonal by Löwdin's method, and our own script averages over energy, so counts and shares are approximate.", "A shell's centre is the mean energy of the middle 80% of its filled states, over all its element's atoms, and its marks are the means around their 10% and 90% points. Its count includes its share of the bonds, so a formally empty shell has one too.", "Energies are from the Fermi level, and states are counted down to −12 eV, or −17 for Al 3p, Ge 4s and Ge 4p. A shell may have gaps between its marks, so its centre is a mean and needn't be a level. Weight in a distant band can pull a mark far out, and the centre too.", "Densities of states are of both spins, and are converged to about 5%, except beside narrow peaks and in dips. Those at the Fermi level are averaged over about 0.1 eV, so beside a steep edge they take in its tail.", "The rest of the states lies in shells that aren't named, such as most elements' outer s, or in no orbital, as between the atoms. Most metals' empty p shells aren't projected on, so their neighbours' counts and shares take in part of that weight.", "These states are calculated without spin–orbit coupling, which would split Ir 5d."], "values": {"filled_shells": {"Ir 5d": {"electrons_per_atom": 8.2, "centre_eV": -4.0, "lower_mark_eV": -5.9, "upper_mark_eV": -2.0}, "Al 3p": {"electrons_per_atom": 1.9, "centre_eV": -4.92, "lower_mark_eV": -10.3, "upper_mark_eV": -1.1}, "Ge 4s": {"electrons_per_atom": 1.3, "centre_eV": -8.97, "lower_mark_eV": -11.7, "upper_mark_eV": -4.0}, "Ge 4p": {"electrons_per_atom": 3.1, "centre_eV": -3.79, "lower_mark_eV": -7.6, "upper_mark_eV": -1.1}}, "states_at_the_fermi_level_per_eV_per_atom": 0.16, "mean_states_per_eV_per_atom_in_ranges_from_the_fermi_level": {"−1.5 to 0 eV": 0.3, "−0.3 to 0 eV": 0.17, "0 to 0.3 eV": 0.18, "0 to 1.5 eV": 0.3}, "shares_at_the_fermi_level_percent": {"Al 3p": 44, "Ge 4p": 18, "Ir 5d": 7, "Ge 4s": 1, "the rest": 30}, "states_at_the_fermi_level_per_eV_per_atom_of_its_element": {"Ir 5d": 0.1, "Al 3p": 0.11, "Ge 4s": 0.008, "Ge 4p": 0.13}}, "structure": {"cell": {"a": 6.721, "c": 3.801}, "sites": [["Ir", "1a", 0, 0, 0], ["Al", "3f", 0.3784, 0, 0], ["Al", "3g", 0.7482, 0, 0.5], ["Ge", "2d", "1/3", "2/3", 0.5]], "relaxed_in": "r²SCAN", "starting_structure": "a calculated one from the Alexandria database"}, "ground_state": {"method": "r²SCAN", "program": "our DFT code", "energy_above_hull_meV_per_atom": 72, "magnetic_order": "none"}, "notes_on_the_results": {"notes": ["Within 1.5 eV of the Fermi level the density of states, per eV and atom and averaged over about 0.1 eV, is highest (0.43) at the upper end of that range. Within 1.5 eV of the Fermi level it is lowest (0.16) at the Fermi level."]}, "run_times": {"this_property": ["Our DFT code, r²SCAN single point with density of states (9 atoms, 324 k-points, 2,057-point k-mesh for the density of states): 32 s on 4 vCPUs (AMD EPYC)."]}}